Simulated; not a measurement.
{"formula": "LaBS3", "space_group": "P2_1/m", "property": "elastic stiffness", "method": {"name": "r²SCAN, from the stresses under strains of about 1% with the atoms relaxed, at 0 K", "program": "dft", "known_error": "In our tests of r²SCAN on semiconductors and insulators without moments, the bulk modulus was typically 6% from the measured one (167 crystals), and the shear modulus 4%, mostly too high (57)."}, "notes": ["The constants are the independent ones, in Voigt's notation, with x along a and y in the plane of a and b.", "The first three moduli are a polycrystal's, as Hill's means of Reuss's and Voigt's bounds, and they give the sound speeds and the Debye temperature. The hydrostatic bulk modulus is a single crystal's, in the limit of zero pressure. The minimum conductivity is Cahill's estimate of what vibrations alone would carry in the same solid fully disordered, at high temperature, and isn't the crystal's.", "An elastically stable crystal can still have unstable vibrations.", "The remaining notes are on the crystal's structure and ground state.", "The gap in r²SCAN is typically 20 to 30% too narrow, by our tests."], "caution": "Some of these results are doubtful; see the notes after them.", "structure": {"cell": {"a": 5.377, "b": 6.184, "c": 7.007, "beta": 109.31}, "sites": [["La", "2e", 0.1521, 0.25, 0.2939], ["B", "2e", 0.2138, 0.25, 0.7609], ["S", "2e", 0.9316, 0.25, 0.8481], ["S", "4f", 0.3188, 0.505, 0.6889]], "relaxed_in": "r²SCAN", "starting_structure": "a calculated one from the Alexandria database"}, "values": {"bulk_modulus_GPa": 45.4, "shear_modulus_GPa": 16.4, "young_modulus_GPa": 44.0, "poisson_ratio": 0.34, "elastically_stable": true, "elastic_constants_GPa": {"C11": 91.4, "C12": 24.8, "C13": 24.5, "C22": 159, "C23": 16.6, "C33": 58.3, "C44": 7.4, "C55": 5.1, "C66": 17.7, "C15": 0.8, "C25": 0.1, "C35": -3.3, "C46": -2.6}, "density_g_per_cm3": 3.71, "hydrostatic_bulk_modulus_GPa": 41.8, "bulk_modulus_bounds_GPa": [41.8, 49.0], "shear_modulus_bounds_GPa": [10.6, 22.2], "universal_anisotropy_index": 5.6, "bulk_over_shear_modulus": 2.76, "young_moduli_along_x_y_z_GPa": [78.2, 150, 48.7], "linear_compressibilities_along_x_y_z_per_TPa": [6.08, 3.87, 13.9], "longitudinal_sound_speed_km_per_s": 4.26, "transverse_sound_speed_km_per_s": 2.1, "mean_sound_speed_km_per_s": 2.36, "debye_temperature_K": 251, "minimum_lattice_thermal_conductivity_W_per_m_K": 0.6}, "ground_state": {"method": "r²SCAN", "program": "dft", "energy_above_hull_meV_per_atom": 66, "magnetic_order": "none"}, "notes_on_the_results": {"notes": ["The crystal is so anisotropic that its polycrystal's shear modulus, and what follows from that, is only a rough guide.", "The remaining notes are on the crystal's structure and ground state.", "The crystal lies 66 meV per atom above another structure of this formula, one built by analogy with a form of PrBS₃, in space group Pna2_1."]}, "run_times": {"this_property": ["r²SCAN relaxation in a fixed cell for the elastic constants, 9 runs (10 atoms, 80 k-points): from 5 s (5 steps) to 19 s (6 steps) on 16 vCPUs, summing to 1.7 min."]}}